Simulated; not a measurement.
{"formula": "K2MnTe2", "space_group": "Ibam", "property": "magnetocrystalline anisotropy and orbital moments", "method": {"name": "r²SCAN with spin–orbit coupling, in the projected form, by second variation", "program": "dft", "known_error": "On insulators with first-row d³ or high-spin d⁵ ions in our tests, it missed the measured anisotropy by up to 0.35 meV per magnetic atom. On eight of those in the DFT code, second variation missed by up to 0.13 meV, which was half of that crystal's measured value, and gave the wrong sign for one with a tiny anisotropy. r²SCAN has no unique form for spins that can tilt. On 60 random magnets with small cells, in the DFT code but with older PAW data and coarser k-meshes, the spin–orbit part in its multicollinear form, which we trust less, differed from the projected form's by a median of 21%, and had the other sign for 6. In the projected form, second variation came within 10% of self-consistent runs for 56 of the 58 of those that had both."}, "notes": ["The anisotropy is for 0 K, and includes the dipolar energy. We haven't tested the orbital moments against measurements.", "The remaining notes are on the crystal's structure and ground state.", "Without a U, the gap in r²SCAN+rVV10 of a compound with moments on an open d shell can be several times too narrow.", "With spin–orbit coupling a gap in r²SCAN+rVV10 is usually too narrow, so it needn't be nearer the real one than the gap without.", "r²SCAN+rVV10 can choose the wrong magnetic order, or give one to a crystal that really has none."], "caution": "Some of these results are doubtful; see the notes after them.", "values": {"anisotropy_constant_MJ_per_m3": 0.044, "anisotropy_energy_meV_per_magnetic_atom": 0.049, "easy_axis": "a", "hard_axis": "c", "direction_is_clear_of_the_known_error": false, "orbital_moments_μB": {"spins along a": {"Mn": 0.034}, "spins along b": {"Mn": 0.034}}}, "structure": {"cell": {"a": 7.399, "b": 14.101, "c": 6.797}, "sites": [["K", "8j", 0.1757, 0.357, 0], ["Mn", "4a", 0, 0, 0.25], ["Te", "8j", 0.201, 0.1089, 0]], "relaxed_in": "r²SCAN+rVV10", "starting_structure": "a measured one from the Crystallography Open Database"}, "ground_state": {"method": "r²SCAN+rVV10", "program": "dft", "energy_above_hull_meV_per_atom": 0, "magnetic_order": "antiferromagnetic"}, "notes_on_the_results": {"notes": ["In the calculated order, spins are opposed in all of the Mn–Mn pairs at 3.40 Å. The real crystal's pattern can be another.", "Spin–orbit coupling is added to the collinear state by second variation. In r²SCAN the spin moments within atomic spheres are Mn ±4.28 μB. Without spin–orbit coupling, and on a rough k-mesh, the gap is about 2.7 eV.", "The easiest direction comes out as a. Spins along b cost 0.049 meV per magnetic atom more, and along c, the hardest, 0.250. The barrier between the first two is K = 0.044 MJ/m³. K is less than semilocal functionals usually miss by in an insulator, so which direction is easier isn't settled.", "In meV per magnetic atom, the energy along b less that along a is made of +0.047 from spin–orbit coupling in second variation and +0.001 from the dipolar fields between the atoms (without a sample's shape). Half the change in each element's spin–orbit energy is K +0.000, Mn +0.008, Te +0.039. That splits what two elements cause together equally between them, and would add up to the first part if second order were exact.", "Orbital moments are means over a site's atoms, projected on orthogonalised (Löwdin) atomic orbitals, in second variation, and positive where parallel to the atom's spin.", "The dipolar part is summed over the spin density of the run without spin–orbit coupling. It leaves out each atom's field on itself, taking an atom to be all the points that lie nearest to it. With touching spheres as the atoms, it would be +0.002 meV per magnetic atom, in place of +0.001.", "In its projected form, r²SCAN sees the spin density only along the direction that is being tested, so a tilt of the spins away from that direction has no exchange field.", "The finest k-mesh has 256 points, with a smearing of 0.05 eV. The directions are compared by their free energies at that smearing. The PAW data and the cutoff, of 528 eV, are the defaults of the DFT code."]}, "run_times": {"this_property": ["r²SCAN single point (10 atoms, 32 k-points, spin-polarised): 25 s on 4 vCPUs (Intel Xeon).", "NumPy and SciPy, dipolar sum over the spin density: 10 s on 4 vCPUs (Intel Xeon).", "r²SCAN single point with force-theorem magnetic anisotropy, continued from the converged state, 2 runs (10 atoms, 32 k-points, spin-polarised): 54 s and 2.5 min (256-point k-mesh for the non-self-consistent bands) on 4 vCPUs (Intel Xeon).", "Together these used 16 vCPU-minutes."]}}